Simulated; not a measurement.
{"formula": "V3S5", "space_group": "P1", "property": "surface energy and band edges", "of": {"face": "(0 1 -1)", "terminations": ["half a plane of V, with 5 S at 1.64 Å beneath it as cut", "half a plane of V, with 5 S at 1.52 Å beneath it as cut"]}, "method": {"name": "r²SCAN on a slab", "program": "dft", "known_error": "Magnets with a gap are untested, and on ten faces of other crystals ionisation energies were on average 0.8 eV too low in r²SCAN and 0.4 eV off in HSE06, and up to 1.7 and 1.1 too low."}, "notes": ["Those differ slightly, which adds to the error of any difference between the runs, and can by itself fail a check.", "The band edges given are the crystal's own.", "The surface stress is rough: in our test on one face of a metal, it went from 0.8 to 1.9 N/m with the mesh and the thickness.", "The moments are sizes, for each element's outermost atoms, however deep those lie. Each is within a sphere whose radius is about 0.4 of its atom's shortest bond, so a change in that bond at the face changes the value by that alone.", "The cut leaves half of one plane on each side, and a face that ends in a whole plane can have very different values.", "The slab's two sides differ, so its energy and stress are their means, and any pair of numbers is in the order of the terminations.", "The slab's atoms weren't shaken in DFT, so any distortion that orders the orbitals at the face may have been missed. In our tests with a U on six faces whose ions have a choice of orbitals, shaking lowered two surface energies, by 12 and 23%.", "The slab is bare and stoichiometric. A learned potential (PET-OMat) chose its cut and starting positions, from which r²SCAN relaxed it, with its middle held. A reconstruction may have been missed.", "The remaining notes are on the crystal's structure and ground state.", "r²SCAN can choose the wrong magnetic order, or give one to a crystal that really has none."], "caution": "Some of these results are doubtful; see the notes after them.", "values": {"mean_surface_energy_J_per_m2": 0.55, "ionisation_energy_eV": [5.02, 4.42], "electron_affinity_eV": [4.87, 4.27], "work_function_eV": [4.96, 4.36], "mean_tensile_surface_stress_averaged_over_directions_N_per_m": -0.3, "outer_atoms_move_out_from_slab_middle_A": [{"V": -0.74}, {"V": -0.14}], "moment_within_spheres_of_topmost_atoms_μB": [{"V": 1.67}, {"V": 2.22}], "their_moment_within_spheres_in_the_crystal_μB": [{"V": 1.86}, {"V": 1.86}]}, "structure": {"cell": {"a": 5.58, "b": 7.111, "c": 7.831, "alpha": 110.8, "beta": 97.17, "gamma": 104.93}, "sites": [["V", "1a", 0, 0, 0], ["V", "1a", 0.0706, 0.2906, 0.8007], ["V", "1a", 0.199, 0.3956, 0.3934], ["V", "1a", 0.4132, 0.8019, 0.7985], ["V", "1a", 0.6073, 0.1938, 0.1935], ["V", "1a", 0.7992, 0.5981, 0.5958], ["S", "1a", 0.0444, 0.652, 0.8917], ["S", "1a", 0.1025, 0.9419, 0.7042], ["S", "1a", 0.241, 0.0559, 0.2922], ["S", "1a", 0.3029, 0.3407, 0.1008], ["S", "1a", 0.4331, 0.4503, 0.6921], ["S", "1a", 0.4956, 0.7369, 0.498], ["S", "1a", 0.6396, 0.852, 0.0928], ["S", "1a", 0.7032, 0.1454, 0.8996], ["S", "1a", 0.8427, 0.2525, 0.4946], ["S", "1a", 0.9007, 0.5402, 0.3026]], "relaxed_in": "r²SCAN", "starting_structure": "a guess, made by putting other elements into another crystal's structure, and relaxing or resizing it with learned potentials", "slab": {"atoms": 96, "thickness_A": 18.2, "surface_cell": {"a": 8.51, "b": 11.16, "gamma": 109.3}}}, "ground_state": {"method": "r²SCAN", "program": "dft", "energy_above_hull_meV_per_atom": 56, "magnetic_order": "antiferromagnetic"}, "notes_on_the_results": {"notes": ["The slab was started in the crystal's magnetic order, and no other was tried, but the spins of some V atoms near a face turned over.", "The slab has no gap. That may be because its faces have states of their own or charge passes between them, but also because its d or f electrons have filled other orbitals than in the crystal, so all its values are doubtful.", "A calculation of the band edges in HSE06 failed.", "The cut breaks 6.7 V–S (2.38 to 2.46 Å) bonds per nm², besides 1.1 V–V (2.98 Å) contacts, for the two new faces together.", "Another cut of this face, which the learned potential puts about as low or lower, wasn't calculated to the end or failed a check.", "The remaining notes are on the crystal's structure and ground state.", "Another structure of this formula, one from the Materials Project in space group P-1, lies 30 meV per atom below the crystal.", "Calculated moments can open a gap as narrow as this crystal's in one that is really a metal, as r²SCAN's do in TaSe₂, though a real gap may also be wider."]}, "run_times": {"this_property": ["The learned potential PET-OMat, first guess at the structure, which DFT may not use (32 atoms): 17 s on 4 vCPUs (AMD EPYC).", "The learned potential PET-OMat, screening and relaxations of candidate slabs, 5 runs: from 9 s (at most 96 atoms) to 5.4 min (at most 96 atoms, 12 faces) on 16 vCPUs, summing to 14 min.", "r²SCAN single point, with its SCF unconverged (96 atoms, 12 k-points, spin-polarised, cell with vacuum): 52 min on 16 vCPUs (AMD EPYC).", "r²SCAN single point, with its SCF unconverged, 7 runs (spin-polarised, cell with vacuum): from 1.9 h (288 atoms, 4 k-points) to 4.6 h (160 atoms, 28 k-points) on 32 vCPUs, summing to 21 h.", "r²SCAN single point, 3 runs (spin-polarised, cell with vacuum): from 64 min (160 atoms, 8 k-points) to 3.6 h (288 atoms, 4 k-points) on 32 vCPUs (AMD EPYC), summing to 5.9 h.", "r²SCAN single point, 2 runs (64 atoms, spin-polarised, cell with vacuum): 5.7 min (6 k-points) and 59 min (35 k-points) on 16 vCPUs (AMD EPYC).", "r²SCAN single point, 5 runs (spin-polarised): from 55 s (32 atoms, 64 k-points) to 7.4 min (32 atoms, 385 k-points) on 16 vCPUs (AMD EPYC), summing to 15 min.", "r²SCAN single point, 3 runs (spin-polarised, cell with vacuum): from 6.7 min (160 atoms, 8 k-points) to 11 min (96 atoms, 35 k-points) on 32 vCPUs (AMD EPYC), summing to 28 min.", "r²SCAN single point, out of memory, 6 runs (spin-polarised, cell with vacuum): from 4 s (96 atoms, 35 k-points) to 27 s (288 atoms, 12 k-points) on 32 vCPUs, summing to 52 s.", "r²SCAN single point, out of memory, 2 runs (160 atoms, 28 k-points, spin-polarised, cell with vacuum): 22 to 28 s each on 16 vCPUs (AMD EPYC).", "r²SCAN relaxation in a fixed cell (64 atoms, 6 k-points, spin-polarised, cell with vacuum, 5 steps): 22 min on 16 vCPUs (AMD EPYC).", "r²SCAN relaxation in a fixed cell (64 atoms, 20 k-points, spin-polarised, cell with vacuum, 6 steps): 87 min on 32 vCPUs (AMD EPYC).", "r²SCAN relaxation in a fixed cell, with its SCF unconverged (64 atoms, 20 k-points, spin-polarised, cell with vacuum, 3 steps): 1.8 h on 16 vCPUs (AMD EPYC).", "r²SCAN relaxation in a fixed cell (96 atoms, 20 k-points, spin-polarised, cell with vacuum, 5 steps): 11 min on 32 vCPUs (AMD EPYC).", "HSE06 single point with band energies, 2 runs (32 atoms, 18 k-points, spin-polarised): 3.0 min (bands at 7 k-points) and 4.5 min (bands at 6 k-points) on 32 vCPUs (AMD EPYC).", "PBEsol+U single point, 6 runs (32 atoms, 6 k-points, spin-polarised): 26 s to 1.7 min each on 4 vCPUs (AMD EPYC), summing to 5.6 min.", "PBEsol+U search for the lowest filling of the orbitals (32 atoms, 6 k-points, spin-polarised, light settings): 4.0 min on 4 vCPUs (AMD EPYC).", "PBEsol+U single point (32 atoms, 6 k-points, spin-polarised): 1.7 min on 4 vCPUs (AMD EPYC).", "HSE06 single point with band energies, with its SCF unconverged (32 atoms, 18 k-points, bands at 6 k-points, spin-polarised): 3.0 min on 32 vCPUs (AMD EPYC).", "HSE06 single point with band energies (32 atoms, 18 k-points, bands at 6 k-points, spin-polarised): 22 min on 32 vCPUs (AMD EPYC).", "r²SCAN single point with band energies, 2 runs (32 atoms, bands at 1 k-point, spin-polarised): 20 s (18 k-points) and 41 s (40 k-points) on 16 vCPUs (AMD EPYC).", "HSE06 single point, with its SCF unconverged (64 atoms, 6 k-points, spin-polarised, cell with vacuum): 8.3 min on 32 vCPUs (AMD EPYC).", "HSE06 single point, unfinished (64 atoms, 6 k-points, spin-polarised, cell with vacuum): 5.0 h on 32 vCPUs (AMD EPYC).", "Together these used 1173 vCPU-hours.", "These runs were for 6 cuts of its faces together."]}}